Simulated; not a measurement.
{"material": "amorphous H₅₀B₂₀N₁₈C₁₂ at 2.376 g/cm³", "nominal_atomic_percent": {"B": 20.0, "C": 12.0, "H": 50.0, "N": 18.0}, "how_its_cells_were_made": "Learned potentials (NEPs) cooled 6 melts of about 155 atoms (starting temperature 4000 K) at 35 to 560 K/ps, at the stated density. Of several coolings of each, the amorphous one of lowest energy was annealed by the learned potential PET-MAD. The amorphous ones were 6 from NEP89. VASP, in r²SCAN+rVV10 without spin, then relaxed each glass's atoms at 0 K. Springs hindered gas molecules from forming while it was hot. The density is an input. So fast a quench leaves far more dangling bonds than a real film has, and the composition may really crystallise or unmix.", "remarks": ["Some of these results are doubtful; see the notes after them."], "cell": "Number 1 of 6. One cell's values scatter about the glass's.", "atoms_in_the_cell": {"B": 31, "C": 18, "H": 77, "N": 28}, "structure": {"method": "A learned potential's quench, last relaxed in r²SCAN+rVV10 by our DFT code.", "cubic_cell_side_angstrom": 8.936, "positions_angstrom": {"B": [[4.39, 1.02, 2.33], [7.77, 6.23, 6.32], [6.44, 4.1, 3.59], [2.41, 4.37, 7.62], [0.78, 1.42, 3.84], [1.49, 3.97, 5.27], [5.88, 2.14, 5.21], [3.29, 0.42, 4.34], [6.67, 5.98, 2.26], [5.52, 3.38, 8.6], [2.29, 5.63, 3.71], [1.93, 1.08, 6.31], [2.54, 2.35, 7.38], [2.27, 1.25, 0.85], [7.11, 3.65, 1.28], [3.94, 8.19, 0.47], [1.24, 7.73, 0.38], [8.16, 0.18, 8.37], [3.05, 1.92, 5.38], [4.82, 6.4, 7.38], [5.3, 4.99, 5.19], [7.2, 2.17, 7.3], [2.76, 6.8, 7.59], [6.08, 1.1, 0.52], [4.65, 7.44, 2.97], [7.47, 7.66, 2.92], [3.76, 4.59, 4.48], [8.11, 2.85, 5.02], [7.06, 8.85, 6.06], [7.37, 0.63, 4.22], [8.73, 5.13, 4.0]], "C": [[2.16, 7.26, 6.19], [7.04, 5.16, 7.09], [2.85, 3.33, 4.84], [5.22, 6.45, 5.82], [8.86, 7.09, 6.98], [6.2, 4.2, 6.3], [0.8, 1.44, 1.29], [0.78, 7.67, 5.93], [3.45, 5.44, 7.27], [0.81, 4.4, 1.65], [4.41, 8.79, 7.13], [1.96, 0.9, 4.75], [8.57, 4.12, 0.77], [1.88, 6.44, 8.89], [4.49, 7.12, 1.43], [6.18, 5.95, 8.09], [1.94, 7.02, 3.15], [5.44, 2.22, 2.53]], "H": [[4.7, 3.16, 4.04], [2.18, 0.16, 6.98], [2.41, 8.93, 8.34], [5.48, 7.05, 1.0], [0.36, 4.38, 7.05], [6.21, 6.91, 5.78], [2.84, 7.91, 5.64], [6.16, 6.67, 4.26], [3.46, 5.27, 6.21], [1.39, 8.81, 2.5], [0.91, 5.44, 1.9], [1.72, 4.14, 1.11], [3.94, 5.49, 2.46], [8.38, 7.52, 3.66], [3.36, 2.85, 0.17], [6.74, 6.83, 8.31], [5.22, 1.58, 7.68], [3.15, 5.7, 4.76], [7.77, 4.58, 7.65], [3.23, 2.69, 1.86], [2.06, 4.04, 8.67], [0.87, 3.84, 2.56], [6.17, 0.18, 2.71], [4.63, 3.13, 6.8], [4.88, 2.98, 2.05], [4.07, 6.74, 3.69], [6.22, 8.31, 8.49], [1.14, 5.68, 8.69], [4.53, 4.69, 7.37], [0.64, 1.71, 8.02], [5.43, 0.18, 4.62], [4.96, 4.44, 1.32], [4.13, 1.26, 0.32], [3.94, 4.62, 0.05], [4.91, 2.27, 5.83], [4.08, 6.16, 1.15], [4.03, 1.16, 5.24], [5.45, 0.03, 7.16], [8.35, 7.23, 8.86], [0.41, 6.2, 7.35], [0.63, 8.72, 5.87], [7.33, 1.56, 2.14], [8.14, 1.97, 0.32], [3.87, 0.72, 7.41], [2.49, 3.11, 3.85], [0.52, 2.67, 6.63], [6.58, 8.02, 6.7], [4.21, 8.58, 6.09], [6.13, 5.12, 4.23], [8.73, 0.17, 2.47], [1.29, 5.55, 6.42], [8.38, 5.91, 3.25], [7.08, 8.15, 0.89], [3.03, 3.39, 6.99], [3.08, 4.08, 2.37], [7.96, 2.86, 7.85], [0.59, 7.82, 1.34], [6.08, 5.48, 0.11], [6.63, 3.85, 0.07], [4.59, 7.09, 5.22], [8.32, 3.44, 3.16], [0.39, 3.2, 5.35], [2.04, 7.78, 3.91], [2.5, 7.31, 2.29], [7.94, 6.06, 5.12], [0.89, 7.0, 2.9], [2.52, 5.99, 0.69], [1.06, 2.53, 3.45], [0.02, 3.52, 8.89], [8.3, 5.06, 0.29], [8.52, 6.46, 1.4], [2.46, 1.78, 2.94], [0.46, 7.32, 4.96], [7.79, 8.31, 5.24], [0.62, 2.43, 1.65], [2.25, 6.4, 5.56], [8.65, 1.01, 6.49]], "N": [[8.9, 7.83, 8.25], [4.48, 3.93, 0.58], [6.18, 0.7, 5.1], [6.64, 2.17, 1.65], [0.71, 0.61, 2.52], [3.04, 1.73, 2.12], [6.86, 8.83, 0.14], [6.16, 6.94, 3.29], [5.65, 2.83, 3.84], [8.8, 1.23, 0.26], [5.22, 3.82, 7.24], [6.43, 4.6, 2.2], [2.96, 2.02, 8.7], [4.73, 0.59, 0.9], [8.4, 1.54, 4.5], [4.21, 8.87, 3.37], [5.96, 1.98, 8.24], [1.27, 4.57, 6.66], [1.11, 2.05, 7.12], [2.42, 8.74, 0.41], [7.61, 6.83, 1.62], [7.15, 0.14, 2.89], [7.81, 0.81, 7.01], [7.89, 3.89, 3.97], [1.12, 4.96, 4.31], [6.94, 2.91, 5.98], [4.1, 7.67, 7.95], [3.38, 4.82, 2.98]]}}, "density": {"method": "It's an input.", "g_per_cm3": 2.38}, "pressure": {"method": "The static pressure at that density, in r²SCAN+rVV10 by our DFT code.", "known_error": "It was within 1.5 GPa of VASP's in 19 films. It depends on the quench, and isn't a prediction of a deposited film's stress.", "caution": "Some of these results are doubtful; see the notes after them.", "gpa": 37.8, "notes_on_the_results": {"caution": ["At this density the quenched network is strongly compressed, so the values below aren't those of a film that is free of stress."]}}, "thermal_conductivity": {"method": "Calculated by the harmonic theory of Allen and Feldman, in r²SCAN+rVV10 without spin, by our plane-wave PAW DFT code. That relaxed the cell's atoms again at its volume, to 0.003 eV/Å, and found its force constants by perturbation theory, at 500 eV and the k-point (¼, ¼, ¼). They were interpolated to 4×4×4 wavevectors, with the long-ranged forces of the Born charges. A mode's diffusivity sums its couplings to the others by the heat flux, and we gave that sum's delta function a Gaussian's standard deviation of 2.4 meV, which is four spacings of the lower half of the modes. The modes have Bose–Einstein statistics, and the structure is frozen at every temperature. Anharmonicity, the long free paths of sound waves, any electrons' heat and a film's interfaces are left out.", "known_error": "It failed its check, and can read far too low. For 17 films of silicon nitride, silicon and carbon at room temperature, it gave a median 0.7 of the measured value, and 0.4 to 1.0 for eight in ten. It told them apart no better than one constant does. Hydrogenated silicon came out at a third of the measured value, and a bulk diamond-like carbon at under a tenth. Three carbon films read 0.8 to 1.5 at room temperature, and 0.4 to 0.9 at 100 K.", "cautions": ["Some of these results are doubtful; see the notes after them."], "at_300_k_w_per_m_k": 1.48, "along_x_y_and_z_at_300_k_w_per_m_k": [1.45, 1.62, 1.37], "by_temperature_w_per_m_k": {"100 K": 0.434, "150 K": 0.757, "200 K": 1.04, "250 K": 1.28, "300 K": 1.48, "400 K": 1.79, "500 K": 2.0, "600 K": 2.14}, "notes_on_the_results": {"cautions": ["In this cell, halving or doubling the Gaussian changes the value at 100 K by 21%."]}}, "dielectric_response": {"method": "Perturbation theory in r²SCAN+rVV10 by our DFT code, on a shifted 2×2×2 mesh, with the ions' part from the harmonic modes at Γ. One soft mode can dominate that part in a cell.", "known_error": "These weren't checked against measurements, and defect levels in a quenched cell's gap can inflate them. In 16 cells the electronic constant was a median 7% above that of a method in VASP, and the static one 11%.", "electronic_dielectric_constant": 4.59, "static_dielectric_constant": 7.5, "mean_born_charges_e": {"B": 1.55, "C": -0.54, "H": 0.13, "N": -1.73}}, "notes_on_the_results": {"remarks": ["The cells together hold free molecules, which a real film might lose: 1 C2H6."]}, "run_times": ["r²SCAN+rVV10 relaxation, perturbation theory with a field and Allen–Feldman sums in our DFT code (154 atoms): 626 s on 16 vCPUs (AMD EPYC)."]}